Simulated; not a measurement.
{"property": "formation energy and charge levels of a defect in a 2D semiconductor or insulator", "host": "monolayer MoTe₂ (2H)", "formula": "MoTe2", "defect": "F on a site of Te beside F on a site of Te across the layer", "symbol": "F_Te–F_Te(across)", "series": ["Atoms on a site of Te, beside another of the same across the layer, in monolayer MoTe₂, with what is put in changing", "Monolayers with F on the site of an anion beside F on the site of an anion across the layer, with the host changing"], "method": "Plane-wave PAW DFT in our DFT code, on a free-standing monolayer that repeats only in its plane, with no symmetry and no vibrations. r²SCAN+rVV10 made 112 rough relaxations in a cell of 36 sites at one k-point, from different sites, remade bonds, random moves and net spins, and from the lowest neutral shapes among 120 relaxations in a learned potential. The search had no starts from the learned potential PET-MAD. In 3,051 other cases its starts gave a neutral form over 0.1 eV (4% of a typical gap) below the other first starts' in 1.0%, and such a form of another defect in 2.4%. That test covered only neutral states. r²SCAN+rVV10 relaxed the lowest few at each charge in the main cell of 108 sites at Γ, and HSE06, which has no dispersion here, relaxed the lowest few of those, and each charge's shape at the next. r²SCAN+rVV10 also tried HSE06's lowest. rev-vdW-DF2 relaxed only r²SCAN+rVV10's lowest, or failing that HSE06's. Each of these three functionals has its own lattice, which is held. Forces were brought under 0.025 eV/Å. The charges from −2 to +2 were tried. The screened hybrid is a single point on HSE06's structure. It is r²SCAN with a share of exact exchange that follows the sheet's calculated screening, from 5% at short range to 100% at long range. Spin–orbit coupling is only in the values that name it, which are single points with any moment along the normal. Each listed charge's lowest state in the main cell was tested by our DFT code's search for lower electronic states. A charged cell is corrected to a lone defect by our own form of the dielectric-slab correction (after Komsa and others, Phys. Rev. X 4, 031044), with r²SCAN+rVV10's static polarisabilities and the far atoms' potentials.", "lab_check_and_known_error": "This kind missed its lab check for levels, sites and ionisation energies, and passed it for the type of doping. The levels were measured by tunnelling in Mo and W dichalcogenides on substrates, while these sheets are free, and are themselves uncertain by 0.1 to 0.35 eV. With spin–orbit shifts added, HSE06's one-electron levels missed 21 measured depths by 0.30 eV on average (14% of the gap, against a mark of 10%), mostly by being shallower, and ordered 87% of clearly different pairs rightly. Its charge transition levels missed 12 by 0.29 eV (15%), the screened hybrid's by 0.27 (14%), and both ordered only 55% rightly. HSE06 had the measured type of doping in 24 of 26 cases, and the site, shape or spin in 10 of 14, some of them measured on thicker crystals, and two hosts' ionisation energies missed by 3% on average. Before doubtful measurements were set aside those were 25 of 29, 10 of 15 and, for three hosts, 6%. No formation energy was checked against a measurement. In r²SCAN+rVV10, and mostly in Mo and W dichalcogenides, a cell about twice as large moved formation energies and levels by 0.02 eV on average (under 1% of the mean energy or gap), though a shallow carrier's can move by 0.2. In that functional VASP repeated 49 formation energies to 0.02 eV on average (0.7% of their mean size), and 99 levels to under 0.01 eV (0.3% of the gap). In 59 cases from across this kind, a search with three times the starts found an HSE06 state that was over 0.1 eV lower (4% of a typical gap) at 10 of 195 charges, by up to 0.85 eV, though at none in a Mo or W dichalcogenide.", "definitions": "A defect counts as named while its guests stay near their sites and no other atom leaves its own by most of a bond. Other defects of the same atoms, such as swaps, weren't searched in full. Charge transition levels are thermodynamic, between the lowest shapes and spins found at each charge, and include the weakly screened energy of charging a sheet in vacuum. Of the band gaps, only the screened hybrid's and G₀W₀'s have that energy too, so a level just beyond another method's edge (a negative depth) can be inside a free sheet's gap. The screened hybrid's depths can be a few tenths of an eV too large, as its gap is mostly wider than G₀W₀'s and lacks spin–orbit coupling. A substrate or a dielectric would narrow the gap, and make donors and acceptors shallower. A carrier spreads over the cell if its mean weight on the outer half of the atoms is over 60% of that on all. A charge that is only such a carrier isn't counted, and a method that doesn't hold a charge has no value for its levels. A defect that is positive at mid-gap acts as a donor, and one that is negative as an acceptor, while a neutral one may still be a deep trap. There two charges are given where a level lies within 0.1 eV, and a neutral defect's spread carrier counts as given up. The screening length is 2π times the in-plane polarisability. One-electron levels are Kohn–Sham eigenvalues above that method's valence band, aligned by the far atoms with no charge correction. They're among the ten bands on either side of the last filled one, less those that spread over the cell. Without spin or spin–orbit coupling each holds two electrons. HSE06's solid reservoirs have r²SCAN+rVV10's cells, which are scaled to its own minimum unless they hold layers, chains or molecules. In a limit that is rich in one of the host's elements, the monolayer sets the other's, and no further compound is considered. A method in which the monolayer is unstable against its elements has no such limits. Heights count from the bent sheet, and nearest atoms are in Å from the defect's middle, with z along the normal. Moments are Hirshfeld's. A small v is a vacancy.", "notes": ["F_Te–F_Te(across)(+1) has opposed moments in HSE06, which favours them, so it may be a broken-symmetry stand-in for the true spin state. Its largest moment is 0.8 μB there, and 0.7 in r²SCAN+rVV10.", "F_Te–F_Te(across)(0) has opposed moments in HSE06, which favours them, so it may be a broken-symmetry stand-in for the true spin state. Its largest moment is 0.9 μB there, and 0.6 in r²SCAN+rVV10.", "F_Te–F_Te(across)(-1) has opposed moments in HSE06, which favours them, so it may be a broken-symmetry stand-in for the true spin state. Its largest moment is 0.9 μB there, and 0.7 in r²SCAN+rVV10.", "F_Te–F_Te(across)(-1) ended with other moments in rev-vdW-DF2 than it started with.", "F_Te–F_Te(across)(-2) is counted, in r²SCAN+rVV10 and the runs that start from it, with a net spin of 2 μB and another shape. There: One F lies 0.33 Å inwards and 0.55 Å sideways from a site of Te, with 2 Mo at 2.09 Å. From it, that site's other neighbours are 1 Mo at 3.35 Å. One F lies 1.02 Å inwards and 0.36 Å sideways from a site of Te, with 3 Mo at 2.14 and 2.33 (×2) Å. The two sites are 3.58 Å apart, one above the other. Of the host's atoms, these have drawn together: Mo–Mo from 3.54 to 2.80 Å. The F and the other F are 2.41 Å apart.", "F_Te–F_Te(across)(-2) has another spin within 0.05 eV in HSE06, so its spin is undecided.", "F_Te–F_Te(across)(-2) has opposed moments in HSE06, which favours them, so it may be a broken-symmetry stand-in for the true spin state. Its largest moment is 0.9 μB there, and 1.6 in r²SCAN+rVV10.", "F_Te–F_Te(across)(-2) fits the model of its charge poorly, so its correction is less sure.", "In HSE06 the charge +2 is stable over less than 0.15 eV, which is within the method's error."], "host_values": {"lattice_constants_Å": {"HSE06": [3.512], "r²SCAN+rVV10": [3.54], "rev-vdW-DF2": [3.538]}, "bonds_in_HSE06_Å": {"Mo–Te": [2.7]}, "band_gap_eV": {"HSE06": 1.57, "screened hybrid": 1.9, "r²SCAN+rVV10": 1.17, "rev-vdW-DF2": 1.11, "r²SCAN+rVV10 with spin–orbit coupling": 1.04, "G₀W₀ from r²SCAN, on HSE06's structure": 1.67}, "valence_band_from_the_vacuum_eV": {"HSE06": -5.22, "screened hybrid": -5.4, "r²SCAN+rVV10": -5.08, "rev-vdW-DF2": -5.08, "r²SCAN+rVV10 with spin–orbit coupling": -4.95}, "static_screening_length_in_r²SCAN+rVV10_Å": 67.6, "carriers_trapped_by_the_perfect_sheet": {"about": "In the same cells and methods, the sheet with no defect was searched for a pair of holes or of electrons that traps itself, from joined atoms and broken bonds, and in HSE06 for a single carrier, from a few distortions. A positive depth means that they are lower trapped than in the band, and a negative one that the state is metastable. No barrier to trapping was calculated, and none of this was checked against a measurement.", "states": [{"carriers": "an electron", "structure_in_HSE06": "No bond is made or broken. The largest moment is 0.78 μB, on Mo.", "transition": "(0/-1)", "below_the_conduction_band_eV": {"HSE06": -0.06, "screened hybrid": 0.02}}, {"carriers": "two electrons", "structure_in_HSE06": "No bond is made or broken. The largest moment is 0.80 μB, on Mo.", "transition": "(0/-2)", "below_the_conduction_band_eV": {"HSE06": -0.33, "screened hybrid": -0.24}}]}, "formation_energy_eV_per_formula_unit": {"HSE06": -1.0, "r²SCAN+rVV10": -0.66, "rev-vdW-DF2": -0.53}}, "formation_energy_when_neutral_eV": {"from F₂ gas and solid Te (P3_121)": {"HSE06": -2.66, "r²SCAN+rVV10": -3.18, "rev-vdW-DF2": -2.86}, "on the two limits": "They are lower bounds, since a guest's own compounds with the host's elements may form first, which can raise them by several eV.", "Mo-rich, with F from F₂ gas": {"HSE06": -3.66, "r²SCAN+rVV10": -3.84, "rev-vdW-DF2": -3.4}, "Te-rich, with F from F₂ gas": {"HSE06": -2.66, "r²SCAN+rVV10": -3.18, "rev-vdW-DF2": -2.86}}, "energy_to_part_it_into_its_two_neutral_defects_eV": {"HSE06": 0.87, "r²SCAN+rVV10": 0.62, "rev-vdW-DF2": 0.72}, "charge_with_the_Fermi_level_at_mid_gap": {"HSE06": "0", "screened hybrid": "+1 or 0", "r²SCAN+rVV10": "0", "rev-vdW-DF2": "0"}, "charges_stable_within_the_gap": {"HSE06": [2, 1, 0, -1], "screened hybrid": [2, 1, 0, -1]}, "charge_transition_levels": [{"transition": "(+2/+1)", "from_the_vacuum_eV": {"HSE06": -5.16, "screened hybrid": -5.06, "r²SCAN+rVV10": -5.09, "rev-vdW-DF2": -5.15, "r²SCAN+rVV10 with spin–orbit coupling": -5.07}, "above_the_valence_band_eV": {"HSE06": 0.06, "screened hybrid": 0.34, "r²SCAN+rVV10": -0.01, "rev-vdW-DF2": -0.07, "r²SCAN+rVV10 with spin–orbit coupling": -0.13}, "below_the_conduction_band_eV": {"HSE06": 1.51, "screened hybrid": 1.56, "r²SCAN+rVV10": 1.19, "rev-vdW-DF2": 1.18, "r²SCAN+rVV10 with spin–orbit coupling": 1.16}}, {"transition": "(+1/0)", "from_the_vacuum_eV": {"HSE06": -4.96, "screened hybrid": -4.54, "r²SCAN+rVV10": -4.71, "rev-vdW-DF2": -4.72, "r²SCAN+rVV10 with spin–orbit coupling": -4.71}, "above_the_valence_band_eV": {"HSE06": 0.25, "screened hybrid": 0.86, "r²SCAN+rVV10": 0.36, "rev-vdW-DF2": 0.36, "r²SCAN+rVV10 with spin–orbit coupling": 0.24}, "below_the_conduction_band_eV": {"HSE06": 1.31, "screened hybrid": 1.05, "r²SCAN+rVV10": 0.81, "rev-vdW-DF2": 0.75, "r²SCAN+rVV10 with spin–orbit coupling": 0.8}}, {"transition": "(0/-1)", "from_the_vacuum_eV": {"HSE06": -3.92, "screened hybrid": -3.84, "r²SCAN+rVV10": -3.89, "rev-vdW-DF2": -3.86, "r²SCAN+rVV10 with spin–orbit coupling": -3.87}, "above_the_valence_band_eV": {"HSE06": 1.29, "screened hybrid": 1.55, "r²SCAN+rVV10": 1.19, "rev-vdW-DF2": 1.22, "r²SCAN+rVV10 with spin–orbit coupling": 1.07}, "below_the_conduction_band_eV": {"HSE06": 0.28, "screened hybrid": 0.35, "r²SCAN+rVV10": -0.01, "rev-vdW-DF2": -0.12, "r²SCAN+rVV10 with spin–orbit coupling": -0.04}}, {"transition": "(-1/-2)", "from_the_vacuum_eV": {"HSE06": -3.33, "screened hybrid": -3.25, "r²SCAN+rVV10": -3.38, "rev-vdW-DF2": -3.28, "r²SCAN+rVV10 with spin–orbit coupling": -3.36}, "above_the_valence_band_eV": {"HSE06": 1.89, "screened hybrid": 2.14, "r²SCAN+rVV10": 1.69, "rev-vdW-DF2": 1.8, "r²SCAN+rVV10 with spin–orbit coupling": 1.58}, "below_the_conduction_band_eV": {"HSE06": -0.32, "screened hybrid": -0.24, "r²SCAN+rVV10": -0.52, "rev-vdW-DF2": -0.69, "r²SCAN+rVV10 with spin–orbit coupling": -0.54}, "notes_on_the_results": {"caution": ["In HSE06 and the screened hybrid the perfect sheet's own level for trapped electrons is deeper than this one or within 0.2 eV of it, so in this step the defect holds them little better, if at all. At the charge -2, r²SCAN+rVV10 has another shape or spin than HSE06, and rev-vdW-DF2 starts from that."]}}], "agreement_of_the_methods": "HSE06, r²SCAN+rVV10 and rev-vdW-DF2 agree on the sign of the formation energy from the elements, and span 0.52 eV, or 16% of the largest. HSE06, screened hybrid, r²SCAN+rVV10 and rev-vdW-DF2 agree on its charge at mid-gap, though a level lies close to there. From the vacuum, the 4 functionals' (+2/+1) levels span 0.10 eV, or 6% of HSE06's gap. From the vacuum, the 4 functionals' (+1/0) levels span 0.42 eV, or 27% of HSE06's gap. From the vacuum, the 4 functionals' (0/-1) levels span 0.08 eV, or 5% of HSE06's gap. From the vacuum, the 4 functionals' (-1/-2) levels span 0.13 eV, or 8% of HSE06's gap.", "states": [{"charge": 2, "method": "HSE06", "net_spin_μB": 0, "structure": "One F lies 0.62 Å inwards from a site of Te, with 3 Mo at 2.20 Å. One F lies 0.62 Å inwards from a site of Te, with 3 Mo at 2.20 Å. The two sites are 3.58 Å apart, one above the other. The F and the other F are 2.34 Å apart.", "Bader_charges_e": ["F -0.75", "F -0.75"], "one_electron_levels_in_the_gap_eV": {"HSE06": ["1.26 (×2): empty, 75% on Mo, 22% on Te", "1.38: empty, 60% on Mo, 27% on Te, 13% on F", "1.54: empty, 71% on Mo, 22% on Te, 7% on F"], "r²SCAN+rVV10 with spin–orbit coupling": ["0.76 (×4): empty", "0.83 (×2): empty", "0.98 (×2): empty"]}, "charge_correction_eV": 2.52, "nearest_atoms": ["F 0.00 0.00 1.17", "F 0.00 0.00 -1.17", "Mo 0.00 -1.86 0.00", "Mo 1.61 0.93 0.00", "Mo -1.61 0.93 0.00", "Te 1.68 -2.98 -1.78", "Te 3.42 0.04 -1.78", "Te -1.68 -2.98 -1.78", "Te -1.68 -2.98 1.79", "Te -1.74 2.95 1.79", "Te -1.74 2.95 -1.78", "Te 3.43 0.03 1.78", "Te 1.74 2.95 1.78", "Te 1.74 2.95 -1.78", "Te -3.43 0.04 1.79", "Te 1.68 -2.98 1.78", "Te -3.43 0.04 -1.78", "Mo 0.00 3.95 0.00", "Mo -3.42 -1.98 0.00", "Mo 3.43 -1.98 0.00"]}, {"charge": 1, "method": "HSE06", "net_spin_μB": 1, "structure": "One F lies 0.62 Å inwards from a site of Te, with 3 Mo at 2.19 and 2.23 (×2) Å. One F lies 0.62 Å inwards from a site of Te, with 3 Mo at 2.19 and 2.23 (×2) Å. The two sites are 3.58 Å apart, one above the other. The F and the other F are 2.34 Å apart.", "largest_moments_μB": ["Mo 0.78", "Mo 0.77", "Mo -0.37", "Mo -0.10", "Mo -0.10", "Mo -0.09", "Mo -0.08"], "Bader_charges_e": ["F -0.76", "F -0.76"], "one_electron_levels_in_the_gap_eV": {"HSE06": ["0.26: up, filled, 67% on Mo, 30% on Te", "1.37 (×2): up, empty, 70% on Mo, 22% on Te, 8% on F", "1.51: up, empty, 70% on Mo, 24% on Te, 6% on F", "1.37: down, empty, 82% on Mo, 17% on Te", "1.56: down, empty, 61% on Mo, 26% on Te, 13% on F"], "r²SCAN+rVV10 with spin–orbit coupling": ["0.37: filled", "0.77: empty", "0.87: empty", "0.94: empty", "1.00: empty"]}, "charge_correction_eV": 0.63, "nearest_atoms": ["F 0.00 0.00 1.17", "F 0.00 0.00 -1.17", "Mo 0.00 -1.85 0.00", "Mo 1.71 0.82 0.00", "Mo -1.71 0.82 0.00", "Te -1.69 -3.01 -1.77", "Te 1.69 -3.01 1.77", "Te 1.69 -3.01 -1.77", "Te -1.69 -3.01 1.77", "Te -1.74 2.91 1.75", "Te -1.74 2.90 -1.74", "Te 1.75 2.91 1.75", "Te 1.74 2.91 -1.75", "Te 3.48 -0.03 1.81", "Te 3.48 -0.03 -1.81", "Te -3.48 -0.03 -1.81", "Te -3.48 -0.03 1.81", "Mo 0.00 4.00 0.00", "Mo 3.46 -2.04 0.00", "Mo -3.46 -2.04 0.00"], "next_states_found": [{"higher_by_eV": {"HSE06": 0.1}, "net_spin_μB": 1, "structure": "One F lies 0.58 Å inwards and 0.17 Å sideways from a site of Te, with 3 Mo at 2.18 Å. One F lies 0.58 Å inwards and 0.17 Å sideways from a site of Te, with 3 Mo at 2.18 (×2) and 2.20 Å. The two sites are 3.58 Å apart, one above the other. Of the host's atoms, these have drawn together: Mo–Mo from 3.51 to 3.11 Å (×2). The F and the other F are 2.42 Å apart."}, {"higher_by_eV": {"HSE06": 0.11}, "net_spin_μB": 1, "structure": "One Mo lies in the sheet's middle plane, in a hollow, with 2 Mo at 2.59 Å and 6 Te at 2.67 (×2), 2.69 (×2) and 2.87 (×2) Å. One F lies 0.61 Å inwards and 0.38 Å sideways from a site of Te, with 2 Mo at 2.09 and 2.11 Å. One F lies 0.61 Å inwards and 0.38 Å sideways from a site of Te, with 2 Mo at 2.09 and 2.11 Å. A site of Mo is empty, and around it Te–Te is 3.62, 3.65 and 3.77 (×2) Å, against 3.51 and 3.57 Å in the perfect sheet. Of the host's atoms, these have drawn together: Mo–Mo from 3.51 to 3.08 Å. The F and the other F are 2.36 Å apart. Its moments are opposed (a broken-symmetry state), so this isn't a true gap between multiplets."}]}, {"charge": 0, "method": "HSE06", "net_spin_μB": 0, "structure": "One Mo lies in the sheet's middle plane, in a hollow, with 2 Mo at 2.60 Å and 6 Te at 2.67 (×4) and 2.87 (×2) Å. One F lies 0.61 Å inwards and 0.33 Å sideways from a site of Te, with 2 Mo at 2.10 Å. One F lies 0.61 Å inwards and 0.33 Å sideways from a site of Te, with 2 Mo at 2.10 Å. A site of Mo is empty, and around it Te–Te is 3.61 (×2) and 3.77 (×2) Å, against 3.51 and 3.57 Å in the perfect sheet. Of the host's atoms, these have drawn together: Mo–Mo from 3.51 to 3.07 Å. The F and the other F are 2.36 Å apart.", "largest_moments_μB": ["Mo -0.92", "Mo 0.92", "Mo 0.78", "Mo -0.78", "Mo 0.10", "Mo -0.10", "Mo -0.09"], "Bader_charges_e": ["Mo +0.67", "F -0.73", "F -0.73"], "one_electron_levels_in_the_gap_eV": {"HSE06": ["0.18: up, filled, 70% on Mo, 30% on Te", "1.32: up, empty, 70% on Mo, 29% on Te", "1.55: up, empty, 66% on Mo, 33% on Te", "0.18: down, filled, 70% on Mo, 30% on Te", "1.32: down, empty, 70% on Mo, 29% on Te", "1.55: down, empty, 66% on Mo, 33% on Te"], "r²SCAN+rVV10 with spin–orbit coupling": ["0.03 (×2): filled", "0.20 (×2): filled", "0.91 (×2): empty", "1.02 (×2): empty"]}, "nearest_atoms": ["Mo -2.05 1.19 0.00", "F 1.36 -0.79 1.18", "F 1.37 -0.79 -1.18", "Mo 1.31 -2.53 0.00", "Mo 2.84 0.13 0.00", "Mo -4.42 0.12 0.00", "Mo -2.31 3.78 0.00", "Te -0.62 2.54 1.80", "Te -0.62 2.54 -1.81", "Te -2.50 -0.73 1.80", "Te -2.50 -0.73 -1.81", "Te -4.07 2.35 1.68", "Te -4.07 2.35 -1.68", "Te 2.87 -3.66 1.83", "Te 2.87 -3.66 -1.83", "Te 4.61 -0.65 1.82", "Te 4.61 -0.65 -1.82", "Te 2.79 2.28 1.72", "Te 2.79 2.28 -1.72", "Te -0.58 -3.56 1.72", "Te -0.58 -3.56 -1.72", "Mo 1.12 3.58 0.00", "Mo -2.53 -2.76 0.00", "Mo 4.60 -2.66 0.00"], "next_states_found": [{"higher_by_eV": {"HSE06": 0.14}, "net_spin_μB": 2, "structure": "One Mo lies in the sheet's middle plane, in a hollow, with 2 Mo at 2.60 Å and 6 Te at 2.67 (×4) and 2.87 (×2) Å. One F lies 0.61 Å inwards and 0.37 Å sideways from a site of Te, with 2 Mo at 2.10 Å. One F lies 0.60 Å inwards and 0.37 Å sideways from a site of Te, with 2 Mo at 2.10 Å. A site of Mo is empty, and around it Te–Te is 3.60 (×2) and 3.77 (×2) Å, against 3.51 and 3.57 Å in the perfect sheet. Of the host's atoms, these have drawn together: Mo–Mo from 3.51 to 3.05 Å. The F and the other F are 2.37 Å apart. Its moments are opposed (a broken-symmetry state), so this isn't a true gap between multiplets."}, {"higher_by_eV": {"HSE06": 0.25}, "net_spin_μB": 0, "structure": "One Mo lies in the sheet's middle plane, in a hollow, with 2 Mo at 2.60 Å and 6 Te at 2.67 (×4) and 2.87 (×2) Å. One F lies 0.62 Å inwards and 0.24 Å sideways from a site of Te, with 2 Mo at 2.11 Å. One F lies 0.62 Å inwards and 0.24 Å sideways from a site of Te, with 2 Mo at 2.11 Å. A site of Mo is empty, and around it Te–Te is 3.62 (×2) and 3.76 (×2) Å, against 3.51 and 3.57 Å in the perfect sheet. Of the host's atoms, these have drawn together: Mo–Mo from 3.51 to 3.14 Å. The F and the other F are 2.34 Å apart."}]}, {"charge": -1, "method": "HSE06", "net_spin_μB": 1, "structure": "One Mo lies in the sheet's middle plane, in a hollow, with 2 Mo at 2.60 Å and 6 Te at 2.67 (×4) and 2.83 (×2) Å. One F lies 0.61 Å inwards and 0.34 Å sideways from a site of Te, with 2 Mo at 2.10 Å. One F lies 0.61 Å inwards and 0.34 Å sideways from a site of Te, with 2 Mo at 2.10 Å. A site of Mo is empty, and around it Te–Te is 3.53, 3.57 and 3.79 (×2) Å, against 3.51 and 3.57 Å in the perfect sheet. Of the host's atoms, these have drawn together: Mo–Mo from 3.51 to 3.07 Å. The F and the other F are 2.36 Å apart.", "largest_moments_μB": ["Mo -0.91", "Mo 0.91", "Mo 0.90", "Mo -0.64", "Mo 0.60", "Mo -0.13", "Mo 0.12"], "Bader_charges_e": ["Mo +0.66", "F -0.73", "F -0.73"], "one_electron_levels_in_the_gap_eV": {"HSE06": ["0.21: up, filled, 70% on Mo, 29% on Te", "0.76: up, filled, 70% on Mo, 29% on Te", "0.28: down, filled, 70% on Mo, 30% on Te"], "r²SCAN+rVV10 with spin–orbit coupling": ["0.08 (×2): filled", "0.23: filled", "0.29: filled", "0.74: filled"]}, "charge_correction_eV": 0.65, "nearest_atoms": ["Mo -2.09 1.19 0.00", "F 1.38 -0.79 1.18", "F 1.38 -0.79 -1.18", "Mo 2.85 0.13 0.00", "Mo 1.32 -2.53 0.00", "Mo -2.31 3.78 0.00", "Mo -4.45 0.11 0.00", "Te -0.58 2.51 1.76", "Te -0.58 2.51 -1.77", "Te -2.51 -0.75 1.78", "Te -2.51 -0.75 -1.79", "Te -4.05 2.34 -1.69", "Te -4.05 2.34 1.69", "Te 4.61 -0.65 -1.82", "Te 4.61 -0.65 1.82", "Te 2.88 -3.67 -1.82", "Te 2.88 -3.67 1.82", "Te -0.57 -3.56 -1.72", "Te -0.57 -3.56 1.72", "Te 2.82 2.28 1.72", "Te 2.82 2.28 -1.72", "Mo -2.52 -2.79 0.00", "Mo 1.18 3.60 0.00", "Mo 4.61 -2.66 0.00"], "next_states_found": [{"higher_by_eV": {"HSE06": 0.13}, "net_spin_μB": 3, "structure": "One Mo lies in the sheet's middle plane, in a hollow, with 2 Mo at 2.59 Å and 6 Te at 2.67 (×4) and 2.83 (×2) Å. One F lies 0.61 Å inwards and 0.38 Å sideways from a site of Te, with 2 Mo at 2.10 Å. One F lies 0.60 Å inwards and 0.39 Å sideways from a site of Te, with 2 Mo at 2.10 Å. A site of Mo is empty, and around it Te–Te is 3.53, 3.56 and 3.80 (×2) Å, against 3.51 and 3.57 Å in the perfect sheet. Of the host's atoms, these have drawn together: Mo–Mo from 3.51 to 3.05 Å. The F and the other F are 2.37 Å apart. Its moments are opposed (a broken-symmetry state), so this isn't a true gap between multiplets."}, {"higher_by_eV": {"HSE06": 0.14}, "net_spin_μB": 1, "structure": "One Mo lies in the sheet's middle plane, in a hollow, with 2 Mo at 2.60 Å and 6 Te at 2.68 (×4) and 2.84 (×2) Å. One F lies 0.61 Å inwards and 0.38 Å sideways from a site of Te, with 2 Mo at 2.10 Å. One F lies 0.60 Å inwards and 0.39 Å sideways from a site of Te, with 2 Mo at 2.10 Å. A site of Mo is empty, and around it Te–Te is 3.55 (×2) and 3.81 (×2) Å, against 3.51 and 3.57 Å in the perfect sheet. Of the host's atoms, these have drawn together: Mo–Mo from 3.51 to 3.05 Å. The F and the other F are 2.37 Å apart. Its moments are opposed (a broken-symmetry state), so this isn't a true gap between multiplets."}]}, {"charge": -2, "method": "HSE06", "net_spin_μB": 0, "structure": "One Mo lies in the sheet's middle plane, in a hollow, with 2 Mo at 2.62 Å and 6 Te at 2.67 (×4) and 2.82 (×2) Å. One F lies 0.61 Å inwards and 0.33 Å sideways from a site of Te, with 2 Mo at 2.10 Å. One F lies 0.61 Å inwards and 0.33 Å sideways from a site of Te, with 2 Mo at 2.10 Å. A site of Mo is empty, and around it Te–Te is 3.54 (×2) and 3.79 (×2) Å, against 3.51 and 3.57 Å in the perfect sheet. Of the host's atoms, these have drawn together: Mo–Mo from 3.51 to 3.07 Å. The F and the other F are 2.36 Å apart.", "largest_moments_μB": ["Mo 0.91", "Mo -0.90", "Mo 0.90", "Mo -0.88", "Mo -0.67", "Mo 0.62", "Mo -0.24"], "Bader_charges_e": ["Mo +0.65", "F -0.73", "F -0.73"], "one_electron_levels_in_the_gap_eV": {"HSE06": ["0.25: up, filled, 72% on Mo, 28% on Te", "0.80: up, filled, 70% on Mo, 29% on Te", "0.26: down, filled, 70% on Mo, 30% on Te", "0.65: down, filled, 75% on Mo, 25% on Te"], "r²SCAN+rVV10 with spin–orbit coupling": ["0.03 (×2): filled", "0.19: filled", "0.37: filled", "0.41: filled", "0.46: filled", "0.54: filled"]}, "charge_correction_eV": 2.56, "nearest_atoms": ["Mo -2.10 1.20 0.00", "F 1.38 -0.80 1.18", "F 1.38 -0.80 -1.18", "Mo 1.32 -2.53 0.00", "Mo 2.86 0.12 0.00", "Mo -4.43 0.04 0.00", "Mo -2.33 3.81 0.00", "Te -2.46 -0.76 1.77", "Te -2.46 -0.76 -1.77", "Te -0.61 2.56 1.77", "Te -0.61 2.56 -1.77", "Te -4.06 2.33 -1.67", "Te -4.06 2.33 1.67", "Te 2.88 -3.66 -1.82", "Te 2.88 -3.66 1.82", "Te 4.62 -0.65 -1.82", "Te 4.62 -0.65 1.82", "Te 2.81 2.27 1.72", "Te 2.81 2.27 -1.72", "Te -0.57 -3.58 1.72", "Te -0.56 -3.58 -1.72", "Mo 1.16 3.59 0.00", "Mo -2.53 -2.82 0.00", "Mo 4.62 -2.66 0.00"], "next_states_found": [{"higher_by_eV": {"HSE06": 0.01}, "net_spin_μB": 2, "structure": "One Mo lies in the sheet's middle plane, in a hollow, with 2 Mo at 2.62 Å and 6 Te at 2.67 (×4) and 2.82 (×2) Å. One F lies 0.61 Å inwards and 0.33 Å sideways from a site of Te, with 2 Mo at 2.10 Å. One F lies 0.61 Å inwards and 0.33 Å sideways from a site of Te, with 2 Mo at 2.10 Å. A site of Mo is empty, and around it Te–Te is 3.51, 3.57 and 3.79 (×2) Å, against 3.51 and 3.57 Å in the perfect sheet. Of the host's atoms, these have drawn together: Mo–Mo from 3.51 to 3.07 Å. The F and the other F are 2.36 Å apart. Its moments are opposed (a broken-symmetry state), so this isn't a true gap between multiplets."}, {"higher_by_eV": {"HSE06": 0.14}, "net_spin_μB": 2, "structure": "One F lies 0.32 Å inwards and 0.59 Å sideways from a site of Te, with 2 Mo at 2.08 Å. From it, that site's other neighbours are 1 Mo at 3.41 Å. One F lies 1.07 Å inwards and 0.35 Å sideways from a site of Te, with 3 Mo at 2.14 and 2.31 (×2) Å. The two sites are 3.58 Å apart, one above the other. Of the host's atoms, these have drawn together: Mo–Mo from 3.51 to 2.81 Å. The F and the other F are 2.39 Å apart. Its moments are opposed (a broken-symmetry state), so this isn't a true gap between multiplets."}]}], "lowest_neutral_shapes_of_the_search": [{"method": "r²SCAN+rVV10, roughly, in the small cell", "above_the_lowest_eV": 0.0, "net_spin_μB": 0, "structure": "One Mo lies in the sheet's middle plane, in a hollow, with 2 Mo at 2.62 Å and 6 Te at 2.68 (×4) and 2.88 (×2) Å. One F lies 0.61 Å inwards and 0.31 Å sideways from a site of Te, with 2 Mo at 2.11 Å. One F lies 0.61 Å inwards and 0.31 Å sideways from a site of Te, with 2 Mo at 2.11 Å. A site of Mo is empty, and around it Te–Te is 3.64, 3.66 and 3.77 (×2) Å, against 3.54 and 3.59 Å in the perfect sheet. Of the host's atoms, these have drawn together: Mo–Mo from 3.54 to 3.11 Å. The F and the other F are 2.36 Å apart."}, {"method": "r²SCAN+rVV10, roughly, in the small cell", "above_the_lowest_eV": 0.16, "net_spin_μB": 2, "structure": "One F lies 0.50 Å inwards and 0.27 Å sideways from a site of Te, with 2 Mo at 2.14 Å. From it, that site's other neighbours are 1 Mo at 2.77 Å. One F lies 0.75 Å inwards and 0.09 Å sideways from a site of Te, with 3 Mo at 2.19, 2.22 and 2.29 Å. The two sites are 3.58 Å apart, one above the other. Of the host's atoms, these have drawn together: Mo–Mo from 3.54 to 3.11 Å. The F and the other F are 2.36 Å apart."}, {"method": "r²SCAN+rVV10, roughly, in the small cell", "above_the_lowest_eV": 0.31, "net_spin_μB": 0, "structure": "One F lies 0.24 Å inwards from a site of Te, with 3 Mo at 2.25 Å. One F lies 0.25 Å inwards from a site of Te, with 3 Mo at 2.25 Å. The two sites are 3.58 Å apart, one above the other. Of the host's atoms, these have drawn together: Mo–Mo from 3.54 to 2.81 Å and Mo–Mo from 3.54 to 2.84 Å (×2). The F and the other F are 3.09 Å apart."}, {"method": "r²SCAN+rVV10, roughly, in the small cell", "above_the_lowest_eV": 0.34, "net_spin_μB": 0, "structure": "One F lies 0.61 Å inwards and 0.15 Å sideways from a site of Te, with 3 Mo at 2.19 (×2) and 2.30 Å. One F lies 0.61 Å inwards and 0.15 Å sideways from a site of Te, with 3 Mo at 2.18, 2.20 and 2.29 Å. The two sites are 3.58 Å apart, one above the other. Of the host's atoms, these have drawn together: Mo–Mo from 3.54 to 2.99 Å, Mo–Mo from 3.54 to 3.13 Å and Mo–Mo from 3.54 to 3.16 Å. The F and the other F are 2.36 Å apart."}], "run_times": ["r²SCAN+rVV10 single point in our DFT code (36 atoms): 14 s on 4 vCPUs (AMD EPYC).", "r²SCAN+rVV10 rough relaxations of the search, up to eight in turn, in our DFT code, 25 runs (36 atoms): 62 to 2,063 s each on 4 vCPUs (AMD EPYC 9755).", "relaxations with a learned potential, and not DFT (36 atoms): 5 s on one shared H100.", "r²SCAN+rVV10 single point in our DFT code, 7 runs (108 atoms): 46 to 327 s each on 16 vCPUs (AMD EPYC, AMD EPYC 9755).", "r²SCAN+rVV10 relaxation in our DFT code, 23 runs (108 atoms): 178 to 847 s each on 16 vCPUs (AMD EPYC 9755, Intel Xeon 6975P-C).", "HSE06 single point in our DFT code (108 atoms): 408 s on 16 vCPUs (AMD EPYC).", "HSE06 relaxation in our DFT code, 22 runs (108 atoms): 16 to 76 s each on one H100.", "HSE06 search for a lower electronic state in our DFT code, 5 runs (108 atoms): 77 to 110 s each on one H100.", "r²SCAN+rVV10 search for a lower electronic state in our DFT code, 7 runs (108 atoms): 1,059 to 1,298 s each on 16 vCPUs (AMD EPYC 9755, Intel Xeon 6975P-C).", "screened hybrid single point in our DFT code (108 atoms): 43 s on one H200.", "screened hybrid single point with a search for a lower electronic state in our DFT code, 5 runs (108 atoms): 60 to 231 s each on one H100.", "rev-vdW-DF2 single point in our DFT code (108 atoms): 52 s on 16 vCPUs (AMD EPYC).", "rev-vdW-DF2 relaxation with a search for a lower electronic state in our DFT code, 5 runs (108 atoms): 156 to 885 s each on 16 vCPUs (AMD EPYC 9755).", "r²SCAN+rVV10 spin–orbit single point in our DFT code (108 atoms): 17 s on one H100.", "r²SCAN+rVV10 spin–orbit single point with a search for a lower electronic state in our DFT code, 5 runs (108 atoms): 28 to 92 s each on one H100."]}